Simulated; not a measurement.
{"formula": "Y2In2SeS3", "space_group": "P3m1", "property": "effective masses", "method": {"name": "r²SCAN+rVV10 without spin–orbit coupling or phonons, as the bare bands' conductivity masses, averaged over each edge's carriers at 300 K", "program": "The DFT code and BoltzTraP2 26.3.1", "known_error": "In our tests against HSE06 with spin–orbit coupling, r²SCAN's mean masses were 8% off for the electrons of 12 semiconductors and 13% off for the holes of nine, which were mostly too light."}, "notes": ["A carrier's mass is the harmonic mean over directions.", "The distance to the next band is the least at one k-point, among the states within 0.1 eV of the edge.", "Spin–orbit coupling on its heavy atoms can change the masses markedly."], "caution": "The crystal's structure or ground state is in some doubt; see the notes after the results.", "values": {"electron_mass_mₑ": 0.5, "electron_masses_by_direction_mₑ": {"in the ab plane": 0.45, "along c": 0.63}, "electron_density_of_states_mass_mₑ": 0.76, "effective_density_of_conduction_states_at_300_K_per_cm3": 1.7e+19, "conduction_bottom_at": "K", "distance_to_the_next_conduction_band_eV": 0.38, "hole_mass_mₑ": 0.32, "hole_masses_by_direction_mₑ": {"in the ab plane": 0.52, "along c": 0.18}, "hole_density_of_states_mass_mₑ": 0.35, "effective_density_of_valence_states_at_300_K_per_cm3": 5.3e+18, "valence_top_at": "Γ", "distance_to_the_next_valence_band_eV": 1.13}, "structure": {"cell": {"a": 3.983, "c": 15.096}, "sites": [["Y", "1a", 0, 0, 0], ["Y", "1a", 0, 0, 0.4925], ["In", "1b", "1/3", "2/3", 0.2438], ["In", "1c", "2/3", "1/3", 0.7508], ["Se", "1b", "1/3", "2/3", 0.6049], ["S", "1b", "1/3", "2/3", 0.9022], ["S", "1c", "2/3", "1/3", 0.1015], ["S", "1c", "2/3", "1/3", 0.3953]], "relaxed_in": "r²SCAN+rVV10", "starting_structure": "a calculated one from the Open Quantum Materials Database"}, "ground_state": {"method": "r²SCAN+rVV10", "program": "dft", "energy_above_hull_meV_per_atom": 87, "magnetic_order": "none"}, "notes_on_the_results": {"notes": ["The remaining notes are on the crystal's structure and ground state.", "At its size, the gap in r²SCAN+rVV10 is typically 20 to 40% too narrow, by our tests, and can be under half the real one."]}, "run_times": {"this_property": ["r²SCAN+rVV10 single point with band energies, 2 runs (8 atoms, 72 k-points): 18 s (bands at 38 k-points) and 19 s (bands at 50 k-points) on 4 vCPUs (AMD EPYC).", "r²SCAN+rVV10 single point with band energies, 4 runs (8 atoms, 72 k-points): from 14 s (bands at 150 k-points) to 20 s (bands at 320 k-points) on 16 vCPUs (AMD EPYC), summing to 66 s.", "BoltzTraP2, band interpolation and Boltzmann transport (8 atoms, 5 bands, 394 irreducible k-points): 33 s on 4 vCPUs (AMD EPYC).", "Together these used 22 vCPU-minutes."]}}